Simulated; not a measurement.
{"formula": "SiO2", "space_group": "I-42d", "property": "core-level binding energy in X-ray photoemission", "of": {"line": "O 1s"}, "method": {"name": "HSE06 without the valence electrons' spin–orbit coupling, with a core electron taken out of one atom in a supercell of 48 atoms, and the valence electrons relaxed (ΔSCF)", "program": "dft", "known_error": "In our tests without moments, this calculation in HSE06 missed 25 measured lines of B to Ti by 0.45 eV on average, mostly on the low side."}, "notes": ["The hole leaves the supercell charged. The DFT code adds 1.08 eV for its periodic images, with the electrons' permittivity of 2.1 to 2.2 that it gives in r²SCAN.", "Counted from the valence band's top, an energy tells as much of that top as of the atom's charge, and a spectrum that is counted from the Fermi level would lie higher.", "The energies are the calculation's own, with no measured line to set their scale. In the supercell, the DFT code's search for a lower state of the electrons was off. Satellites, vibrations and surfaces are left out.", "The remaining notes are on the crystal's structure and ground state.", "A real form can lie above another if it is made at high pressure or temperature. DFT can also misrank two forms, as r²SCAN puts rutile above anatase, and hcp Co above bcc.", "The gap in r²SCAN is typically 20 to 30% too narrow, by our tests."], "caution": "The crystal's structure or ground state is in some doubt; see the notes after the results.", "structure": {"cell": {"a": 4.951, "c": 7.315}, "sites": [["Si", "4a", 0, 0, 0], ["O", "8d", 0.0972, 0.25, 0.125]], "relaxed_in": "r²SCAN", "starting_structure": "a calculated one from the Materials Project"}, "values": {"binding_energy_from_the_valence_band_top_eV": 527.89, "counted_from": "the valence band's top"}, "ground_state": {"method": "r²SCAN", "program": "dft", "energy_above_hull_meV_per_atom": 6, "magnetic_order": "none"}, "notes_on_the_results": {"notes": ["The same calculation in plain r²SCAN gives 529.44 eV. Part of that difference is the core's own, and alike in all of the element's crystals.", "The remaining notes are on the crystal's structure and ground state.", "The crystal lies 6 meV per atom above another structure of this formula, a measured one (COD 9005017) in space group P3_221."]}, "run_times": {"this_property": ["HSE06 single point (6 atoms, 4×4×4 k-mesh): 8 s on 16 vCPUs (AMD EPYC).", "r²SCAN DFPT permittivity and Born charges with their ground state (6 atoms, 5×5×5 k-mesh, further k-points of its own for the field's response): 9 s on 4 vCPUs (AMD EPYC).", "pydefect, image-charge correction: 2 s on 4 vCPUs (Intel Xeon).", "HSE06 ΔSCF core-level binding energy from a ground state and a spin-polarised core-hole run (48 atoms, 2×2×2 k-mesh): 11 min on 16 vCPUs (AMD EPYC).", "r²SCAN single point (6 atoms, 4×4×4 k-mesh): 6 s on 4 vCPUs (AMD EPYC).", "r²SCAN ΔSCF core-level binding energy from a ground state and a spin-polarised core-hole run (48 atoms, 2×2×2 k-mesh): 35 s on 16 vCPUs (AMD EPYC).", "Together these used 3.1 vCPU-hours."]}}